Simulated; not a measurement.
{"formula": "Sr2Pd3Ga5", "space_group": "Ibam", "property": "electric field gradients and quadrupole couplings", "method": {"name": "r²SCAN", "program": "our DFT code", "known_error": "In our tests on 74 crystals, 83 quadrupole couplings of various elements lay typically 10% from the measured ones, and within 25% four times in five, though small ones can be far off."}, "notes": ["The gradients are for atoms at rest. Vzz is the tensor's principal value of largest size. A coupling is the size of eQVzz/h, for the isotope's tabulated quadrupole moment Q (Stone, IAEA, INDC(NDS)-0833, 2021). A site's number counts its element's sites in the structure's order."], "caution": "Some of these results are doubtful; see the notes after them.", "values": {"sites": {"Sr": {"Vzz_1e21_V_per_m2": 0.87, "asymmetry": 0.59, "isotope": "87Sr", "quadrupole_coupling_size_MHz": 6.41, "highest_NQR_line_MHz": 1.04}, "Pd1": {"Vzz_1e21_V_per_m2": -1.72, "asymmetry": 0.06, "isotope": "105Pd", "quadrupole_coupling_size_MHz": 27.5, "highest_NQR_line_MHz": 8.24}, "Pd2": {"Vzz_1e21_V_per_m2": -5.7, "asymmetry": 0.75, "isotope": "105Pd", "quadrupole_coupling_size_MHz": 90.9, "highest_NQR_line_MHz": 25.0}, "Ga1": {"Vzz_1e21_V_per_m2": -3.83, "asymmetry": 0.63, "Vzz_axis": "along b", "isotope": "69Ga", "quadrupole_coupling_size_MHz": 15.8, "highest_NQR_line_MHz": 8.43}, "Ga2": {"Vzz_1e21_V_per_m2": 3.3, "asymmetry": 0.45, "Vzz_axis": "along c", "isotope": "69Ga", "quadrupole_coupling_size_MHz": 13.6, "highest_NQR_line_MHz": 7.05}, "Ga3": {"Vzz_1e21_V_per_m2": -3.85, "asymmetry": 0.64, "Vzz_axis": "at 38° to its shortest bond (to Pd)", "isotope": "69Ga", "quadrupole_coupling_size_MHz": 15.9, "highest_NQR_line_MHz": 8.49}}}, "structure": {"cell": {"a": 10.4, "b": 12.789, "c": 5.985}, "sites": [["Sr", "8j", 0.2303, 0.3663, 0], ["Pd", "4a", 0, 0, 0.25], ["Pd", "8j", 0.0994, 0.6392, 0], ["Ga", "4b", 0.5, 0, 0.25], ["Ga", "8g", 0, 0.2162, 0.25], ["Ga", "8j", 0.1558, 0.103, 0]], "relaxed_in": "r²SCAN", "starting_structure": "a calculated one from the Alexandria database"}, "ground_state": {"method": "r²SCAN", "program": "our DFT code", "energy_above_hull_meV_per_atom": 11, "magnetic_order": "none"}, "notes_on_the_results": {"notes": ["By Löwdin's projections, Ga1's p orbital along the axis of Vzz holds 0.71 electrons, and the two across it 0.67 each on average; Ga2's p orbital along the axis of Vzz holds 0.65 electrons, and the two across it 0.75 each on average; Ga3's p orbital along the axis of Vzz holds 0.76 electrons, and the two across it 0.71 each on average. These counts move charge from anions to cations, so they compare only between sites with like neighbours, and to about 0.03 electron. In our tests an imbalance of under 0.2 electron followed the gradient poorly.", "The gradient at Pd1 and Pd2 is what is left of large parts that cancel. In our repeats of gradients over 0.3 × 10²¹ V/m² that passed our other checks, our DFT code's and VASP's sizes differed by over a quarter at 3 of 36 sites of Pd and 12 of 55 of Pt.", "At Sr, Pd1 and Pd2, a coarser mesh of k-points may change the gradient by up to a quarter, or by 0.04 × 10²¹ V/m² where it is small."]}, "run_times": {"this_property": ["Our DFT code, r²SCAN single point with electric field gradients, 2 runs (20 atoms): 17 s (288 k-points) and 29 s (540 k-points) on 16 vCPUs (AMD EPYC).", "Our DFT code, r²SCAN single point (20 atoms, 288 k-points): 25 s on 16 vCPUs (AMD EPYC).", "Together these used 19 vCPU-minutes."]}}